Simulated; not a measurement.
{"formula": "Fe4Co2GeSi", "space_group": "P-4m2", "property": "magnetic ground state among collinear orders", "method": {"name": "r²SCAN", "program": "dft", "known_error": "On metals of V to Ni other than oxides and halides in our tests, it told rightly whether a magnet has a net moment or is an antiferromagnet in 82 of 96, made strong magnets' net moments 14% too large on average, and gave moments to 13 of 22 that have no magnetic order. Its competing phases and elements may have used any of our builds. Put on one zero, their energies agreed within 0.13 meV per atom in nine of ten, but about one magnetic run in fifty ended in another state."}, "notes": ["The moments are spins alone, and a site's is that within a sphere whose radius is about 0.4 of its atom's shortest bond.", "A label such as Fe1 counts that element's sites, in the structure's order.", "Moments that are too large can reverse the polarisation's sign, as they do in iron.", "r²SCAN puts the magnetic metals Cr, Fe and Co too low in energy beside many of their compounds, so one that has been made can seem unstable, most of all where that element is among its competing phases.", "In our tests r²SCAN made most magnetic metals' net moments too large, a few by over half. A weak moment can be several times too large, and even a large one may not be real."], "caution": "Some of these results are doubtful; see the notes after them.", "structure": {"cell": {"a": 3.978, "c": 5.635}, "sites": [["Fe", "1a", 0, 0, 0], ["Fe", "1c", 0.5, 0.5, 0.5], ["Fe", "2g", 0, 0.5, 0.2549], ["Co", "2g", 0, 0.5, 0.7445], ["Ge", "1b", 0.5, 0.5, 0], ["Si", "1d", 0, 0, 0.5]], "relaxed_in": "r²SCAN", "starting_structure": "a calculated one from the Open Quantum Materials Database"}, "values": {"magnetic_order": "ferromagnetic", "kind_of_order_is_decided_in_this_method": true, "net_moment_μB_per_formula_unit": 11.16, "magnetisation_T": 1.46, "site_moments_μB": {"Fe1": 2.86, "Fe2": 2.79, "Fe3": 1.82, "Co": 1.27, "Ge": -0.04, "Si": -0.07}, "spin_polarisation_at_fermi_level_percent": -35, "list_of_orders": [{"order": "parallel spins", "energy_meV_per_magnetic_atom": 0}, {"order": "spins opposed in 1/4 of the Co–Fe2 pairs at 2.42 Å, 1/4 of the Fe2–Fe3 pairs at 2.42 Å, 1/4 of the Fe1–Fe3 pairs at 2.45 Å and none of the Co–Fe3 pairs at 2.75 Å", "energy_meV_per_magnetic_atom": 101}, {"order": "spins opposed in all of the Co–Fe2 pairs at 2.42 Å, all of the Fe2–Fe3 pairs at 2.42 Å, none of the Fe1–Fe3 pairs at 2.45 Å and none of the Co–Fe3 pairs at 2.75 Å", "energy_meV_per_magnetic_atom": 193}]}, "ground_state": {"method": "r²SCAN", "program": "dft", "energy_above_hull_meV_per_atom": 49}, "notes_on_the_results": {"notes": ["By their coarse meshes of k-points, the list's energies can be several meV off.", "The polarisation is averaged over about 0.1 eV, and is negative since it favours the minority spin.", "This is the lowest state found from 20 collinear starts. The list's distances and energies, per Fe or Co atom, are from rougher runs with fewer k-points, on the structure relaxed from parallel spins. With the two compared states relaxed and with the full k-points, the best other state of short period (spins opposed in all of the Co–Fe2 pairs at 2.42 Å, all of Fe2–Fe3 at 2.42 Å, none of Fe1–Fe3 at 2.45 Å and none of Co–Fe3 at 2.75 Å) lies 188 meV per Fe or Co atom higher. An order that turns over less often, as with two layers up and two down, or unevenly, as with one spin in four, lies closer to parallel spins, at +90 meV per Fe or Co atom with the full k-points, but isn't counted as the best other state. The list leaves out further states, from +206 up."]}}